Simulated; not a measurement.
{"formula": "SeO2", "space_group": "P4_2/mbc", "property": "relaxed structure and ground state", "method": {"name": "r²SCAN0", "program": "dft", "in_general": "The crystal is relaxed with density functional theory in a plane-wave PAW code, using r²SCAN0, a hybrid of r²SCAN with a quarter of exact exchange, with spin. DFT starts from a learned potential's guess (PET-MAD or PET-OMat) where that lies near the starting structure, and from the starting structure too where the guess goes far. A few collinear magnetic orders are tried wherever a moment survives, and the relaxation keeps the starting symmetry unless such an order lowers it. All this is at 0 K, for perfectly ordered crystals, without zero-point energy, spin–orbit coupling, a Hubbard U or long-range dispersion forces. Here r²SCAN relaxes each crystal first and searches its magnetic orders. r²SCAN0 then relaxes it again on a coarser k-mesh, and its energy is corrected to the usual mesh by the change that r²SCAN shows between the two. In HSE06, where we tested it, that leaves an error of about 2 meV per atom in an insulator, and up to 20 in a metal. Where both functionals give a crystal no moments and a gap of over 0.15 eV, and r²SCAN shows that the coarser mesh displaces its structure, that is corrected in the same way."}, "values": {"volume_Å3_per_atom": 14.76, "density_g_per_cm3": 4.16, "formation_energy_eV_per_atom": -0.642, "band_gap_eV": 6.39, "least_direct_gap_eV": 6.67, "magnetic_order": "none"}, "structure": {"cell": {"a": 8.397, "c": 5.026}, "sites": [["Se", "8h", 0.1385, 0.2055, 0], ["O", "8g", 0.3547, 0.8547, 0.25], ["O", "8h", 0.0508, 0.8251, 0]], "relaxed_in": "r²SCAN0", "starting_structure": "a measured one from the Crystallography Open Database", "before_relaxation": {"space_group": "P4_2/mbc", "cell": {"a": 8.362, "c": 5.061}, "sites": [["Se", "8h", 0.1337, 0.2102, 0], ["O", "8g", 0.362, 0.862, 0.25], ["O", "8h", 0.0571, 0.8249, 0]]}}, "measured": ["Measured at 286 K: a = 8.362 Å and c = 5.061 Å (Ståhl et al., Zeitschrift für Kristallographie 202, 99, 1992; COD 9008418). The relaxed volume is 0.1% larger. In the measured cell, the relaxed fractional coordinates put every atom within 0.09 Å of its measured place."], "notes_on_the_results": {"notes": ["Relaxed SeO₂: space group P4_2/mbc, 24 atoms in the primitive cell, 14.76 Å³ per atom, 4.16 g/cm³", "Neighbours: Se has 3 O (1 at 1.61 and 2 at 1.77 Å) [SeO₃ trigonal pyramid]. O1 has 2 Se at 1.77 Å (123° apart). O2 has 1 Se at 1.61 Å.", "The strongest bonds, judged by their lengths, form chains, and the shortest contact between those is Se–O at 2.80 Å.", "Formation energy: −0.642 eV per atom, from trigonal Se (space group P3_121) and O₂ molecules.", "Magnetism: no moments.", "r²SCAN had relaxed the crystal to 15.17 Å³ per atom.", "Band gap (r²SCAN0): 6.39 eV, indirect, from Z to M. The least direct gap is 6.67 eV, at Z. On this structure r²SCAN's gap is 4.30 eV, and its least direct gap is 4.57 eV."]}, "run_times": {"this_calculation": ["r²SCAN single point, 3 runs (24 atoms): from 7 s (8 k-points) to 19 s (24 k-points, spin-polarised) on 4 vCPUs (AMD EPYC), summing to 43 s.", "r²SCAN relaxation (24 atoms, 24 k-points, 7 steps): 26 s on 4 vCPUs (AMD EPYC).", "r²SCAN relaxation (24 atoms, 128 k-points, 2 steps): 9 s on 16 vCPUs (AMD EPYC).", "r²SCAN0 relaxation (24 atoms, 8 k-points, 9 steps): 66 s on 16 vCPUs (AMD EPYC).", "r²SCAN single point with band energies (24 atoms, 24 k-points, bands at 38 k-points): 8 s on 16 vCPUs (AMD EPYC).", "r²SCAN single point with band energies (24 atoms, 24 k-points, bands at 14 k-points): 12 s on 4 vCPUs (AMD EPYC).", "r²SCAN0 single point with band energies (24 atoms, 16 k-points, bands at 1 k-point): 24 s on 16 vCPUs (AMD EPYC).", "Together these used 34 vCPU-minutes."]}}